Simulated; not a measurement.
{"formula": "LiTi8O16", "space_group": "P1", "property": "magnetic ground state among collinear orders", "method": {"name": "r²SCAN+U (U = 1.4 eV on Ti)", "program": "dft", "known_error": "On oxides and halides with a U in our tests, it told rightly whether a magnet has a net moment or is an antiferromagnet in 158 of 184, missed measured ordered moments by 0.3 μB on average, and gave an order to 10 of 11 that really have none. Its competing phases and elements may have used any of our builds. Put on one zero, their energies agreed within 0.13 meV per atom in nine of ten, but about one magnetic run in fifty ended in another state."}, "notes": ["The moments are spins alone, and a site's is that within a sphere whose radius is about 0.4 of its atom's shortest bond.", "A label such as Ti1 counts that element's sites, in the structure's order.", "A U can give moments to a compound with one d electron that really has none, as it does the metal SrVO₃, and VO₂, whose ions really pair."], "caution": "Some of these results are doubtful; see the notes after them.", "values": {"magnetic_order": "ferromagnetic", "kind_of_order_is_decided_in_this_method": false, "net_moment_μB_per_formula_unit": 1.0, "magnetisation_T": 0.044, "site_moments_μB": {"Ti1": 0.03, "Ti2": 0.03, "Ti4": 0.04, "Ti5": 0.54, "Ti8": 0.03}, "list_of_orders": [{"order": "parallel spins", "energy_meV_per_magnetic_atom": 0}, {"order": "spins opposed in none of the Ti5–Ti5 pairs at 5.16 Å, none at 5.51 Å and all at 9.26 Å", "energy_meV_per_magnetic_atom": 0.1}, {"order": "spins opposed in none of the Ti5–Ti5 pairs at 5.16 Å, all at 5.51 Å and all at 9.26 Å", "energy_meV_per_magnetic_atom": 0.5}, {"order": "spins opposed in none of the Ti5–Ti5 pairs at 5.16 Å, all at 5.51 Å and none at 9.26 Å", "energy_meV_per_magnetic_atom": 0.5}, {"order": "spins opposed in all of the Ti5–Ti5 pairs at 5.16 Å, none at 5.51 Å and all at 9.26 Å", "energy_meV_per_magnetic_atom": 0.7}]}, "structure": {"cell": {"a": 5.164, "b": 5.511, "c": 9.263, "alpha": 89.07, "beta": 89.32, "gamma": 89.25}, "sites": [["Li", "1a", 0.0064, 0.0065, -0.0056], ["Ti", "1a", 0.1837, 0.715, 0.7652], ["Ti", "1a", 0.1861, 0.2165, 0.5345], ["Ti", "1a", 0.4186, 0.7257, 0.2701], ["Ti", "1a", 0.4429, 0.2311, 0.0264], ["Ti", "1a", 0.6633, 0.0145, 0.7681], ["Ti", "1a", 0.6835, 0.5242, 0.5287], ["Ti", "1a", 0.9176, 0.0274, 0.2834], ["Ti", "1a", 0.9262, 0.5171, 0.0341], ["O", "1a", 0.0235, 0.0056, 0.6663], ["O", "1a", 0.0131, 0.506, 0.6325], ["O", "1a", 0.0943, 0.7473, 0.1637], ["O", "1a", 0.0988, 0.2358, 0.1347], ["O", "1a", 0.2382, 0.976, 0.3887], ["O", "1a", 0.2481, 0.4783, 0.9128], ["O", "1a", 0.3469, 0.98, 0.8981], ["O", "1a", 0.373, 0.4811, 0.4092], ["O", "1a", 0.5124, 0.2374, 0.6285], ["O", "1a", 0.5097, 0.7226, 0.6685], ["O", "1a", 0.5979, 0.5156, 0.1334], ["O", "1a", 0.6038, 0.0129, 0.169], ["O", "1a", 0.7372, 0.7745, 0.391], ["O", "1a", 0.761, 0.2572, 0.9213], ["O", "1a", 0.8646, 0.7605, 0.8902], ["O", "1a", 0.8718, 0.2749, 0.4136]], "relaxed_in": "r²SCAN+U (U = 1.4 eV on Ti)", "starting_structure": "a calculated one from the Materials Project"}, "ground_state": {"method": "r²SCAN+U", "program": "dft", "energy_above_hull_meV_per_atom": 20}, "notes_on_the_results": {"notes": ["By their coarse meshes of k-points, the list's energies can be several meV off.", "The lowest orders that were compared lie within 1 meV per magnetic atom of each other, so in this method the crystal would order only below about 10 K, if at all, unless other pairs of spins couple more strongly.", "The magnetic order is undecided, since the lowest states are too close to rank with confidence. One of them has opposed spins and no net moment, and the values are for another.", "This is the lowest state found from nine collinear starts. The list's distances and energies, per magnetic atom, are from rougher runs with fewer k-points, on the structure relaxed from parallel spins. With the full k-points, and relaxed only where that promised a gain, the best other state lies 0.2 meV per magnetic atom higher. The list leaves out further states, from +0.8 up. The atoms that count as magnetic here are 1/8 of the Ti.", "The electrons with a U may settle in several states, and this is the lowest that a search found in this cell."]}}